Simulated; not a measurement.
{"formula": "Zr5Ni2Rh", "space_group": "I4/mcm", "property": "orbital make-up of the electronic states", "method": {"name": "r²SCAN, with Löwdin's projections of the states", "program": "our DFT code", "known_error": "In our tests on 61 crystals, our DFT code and VASP agreed within 0.05 eV on a centre and 1 point on a share nine times in ten, but another choice of orbitals often changes a share by 10 to 60% of itself, and typically moves a centre by 0.1 eV, or by 0.3 for an early metal's d and 0.7 for a metal's p."}, "notes": ["Our DFT code projects the states on free atoms' orbitals, made orthogonal by Löwdin's method, and our own script averages over energy, so counts and shares are approximate.", "A shell's centre is the mean energy of the middle 80% of its filled states, over all its element's atoms, and its marks are the means around their 10% and 90% points. Its count includes its share of the bonds, so a formally empty shell has one too.", "Energies are from the Fermi level, and states are counted down to −12 eV, or −17 for Zr 4d. A shell may have gaps between its marks, so its centre is a mean and needn't be a level. Weight in a distant band can pull a mark far out, and the centre too.", "Densities of states are of both spins, and are converged to about 5%, except beside narrow peaks and in dips. Those at the Fermi level are averaged over about 0.1 eV, so beside a steep edge they take in its tail.", "The rest of the states lies in shells that aren't named, such as most elements' outer s, or in no orbital, as between the atoms. Most metals' empty p shells aren't projected on, so their neighbours' counts and shares take in part of that weight."], "values": {"filled_shells": {"Zr 4d": {"electrons_per_atom": 3.1, "centre_eV": -1.94, "lower_mark_eV": -3.8, "upper_mark_eV": -0.2}, "Ni 3d": {"electrons_per_atom": 8.8, "centre_eV": -2.35, "lower_mark_eV": -3.3, "upper_mark_eV": -1.2}, "Rh 4d": {"electrons_per_atom": 8.2, "centre_eV": -3.28, "lower_mark_eV": -3.9, "upper_mark_eV": -2.1}}, "states_at_the_fermi_level_per_eV_per_atom": 1.19, "mean_states_per_eV_per_atom_in_ranges_from_the_fermi_level": {"−1.5 to 0 eV": 0.95, "−0.3 to 0 eV": 1.21, "0 to 0.3 eV": 0.88, "0 to 1.5 eV": 1.07}, "shares_at_the_fermi_level_percent": {"Zr 4d": 68, "Ni 3d": 15, "Rh 4d": 4, "the rest": 12}, "states_at_the_fermi_level_per_eV_per_atom_of_its_element": {"Zr 4d": 1.3, "Ni 3d": 0.73, "Rh 4d": 0.42}}, "structure": {"cell": {"a": 6.536, "c": 13.929}, "sites": [["Zr", "4c", 0, 0, 0], ["Zr", "16l", 0.1691, 0.6691, 0.15], ["Ni", "8h", 0.3716, 0.8716, 0], ["Rh", "4a", 0, 0, 0.25]], "relaxed_in": "r²SCAN", "starting_structure": "a calculated one from the Alexandria database"}, "ground_state": {"method": "r²SCAN", "program": "our DFT code", "energy_above_hull_meV_per_atom": 44, "magnetic_order": "none"}, "notes_on_the_results": {"notes": ["Within 1.5 eV of the Fermi level the density of states, per eV and atom and averaged over about 0.1 eV, is highest (1.48) at +1.05 eV. Within 1.5 eV of the Fermi level it is lowest (0.58) at −1.15 eV."]}, "run_times": {"this_property": ["Our DFT code, r²SCAN single point with density of states (16 atoms, 6×6×6 k-mesh, 11×11×11 k-mesh for the density of states): 36 s on 16 vCPUs (AMD EPYC)."]}}